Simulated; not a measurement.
{"formula": "KAuI4", "space_group": "P2_1/c", "property": "electric field gradients and quadrupole couplings", "method": {"name": "r²SCAN+rVV10", "program": "dft", "known_error": "These runs use's own PAW data, which differ from the ground state's."}, "notes": ["The gradients are for atoms at rest. Vzz is the tensor's principal value of largest size. A coupling is the size of eQVzz/h, for the isotope's tabulated quadrupole moment Q (Stone, IAEA, INDC(NDS)-0833, 2021). A site's number counts its element's sites in the structure's order.", "Spin–orbit coupling is left out, which can move the gradients at and beside Au and I. In our tests it moved some heavy elements' by next to nothing, and Bi's in Bi₂Se₃ by over half."], "caution": "Some of these results are doubtful; see the notes after them.", "values": {"sites": {"K": {"Vzz_1e21_V_per_m2": -0.61, "asymmetry": 0.88, "isotope": "39K", "quadrupole_coupling_size_MHz": 0.89, "highest_NQR_line_MHz": 0.5}, "Au1": {"Vzz_1e21_V_per_m2": 13.4, "asymmetry": 0.09, "Vzz_axis": "at 90° to its shortest bond (to I)", "isotope": "197Au", "quadrupole_coupling_size_MHz": 177, "highest_NQR_line_MHz": 88.6}, "Au2": {"Vzz_1e21_V_per_m2": 6.85, "asymmetry": 0.26, "Vzz_axis": "at 86° to its shortest bond (to I)", "isotope": "197Au", "quadrupole_coupling_size_MHz": 90.7, "highest_NQR_line_MHz": 45.8}, "I1": {"Vzz_1e21_V_per_m2": 82.9, "asymmetry": 0.12, "isotope": "127I", "quadrupole_coupling_size_MHz": 1380, "highest_NQR_line_MHz": 413}, "I2": {"Vzz_1e21_V_per_m2": 83.1, "asymmetry": 0.06, "isotope": "127I", "quadrupole_coupling_size_MHz": 1383, "highest_NQR_line_MHz": 415}, "I3": {"Vzz_1e21_V_per_m2": 83.5, "asymmetry": 0.13, "isotope": "127I", "quadrupole_coupling_size_MHz": 1389, "highest_NQR_line_MHz": 415}, "I4": {"Vzz_1e21_V_per_m2": 85.0, "asymmetry": 0.12, "isotope": "127I", "quadrupole_coupling_size_MHz": 1415, "highest_NQR_line_MHz": 423}}}, "structure": {"cell": {"a": 9.675, "b": 6.956, "c": 14.173, "beta": 104.1}, "sites": [["K", "4e", 0.1942, 0.0663, 0.6836], ["Au", "2a", 0, 0, 0], ["Au", "2b", 0.5, 0, 0], ["I", "4e", 0.0871, 0.5723, 0.6892], ["I", "4e", 0.1572, 0.7052, 0.9646], ["I", "4e", 0.3548, 0.2032, 0.4091], ["I", "4e", 0.505, 0.6547, 0.3299]], "relaxed_in": "r²SCAN+rVV10", "starting_structure": "a measured one from the Crystallography Open Database"}, "ground_state": {"method": "r²SCAN+rVV10", "program": "dft", "energy_above_hull_meV_per_atom": 0, "magnetic_order": "none"}, "notes_on_the_results": {"notes": ["By Löwdin's projections in the DFT code, Au1's d orbitals hold 9.53 electrons, and dxy + dx²−y² − (dxz + dyz)/2 − dz² is −0.36, with z along the axis of Vzz; Au2's d orbitals hold 9.51 electrons, and dxy + dx²−y² − (dxz + dyz)/2 − dz² is −0.39, with z along the axis of Vzz. These counts move charge from anions to cations, so they compare only between sites with like neighbours, and to about 0.03 electron. A positive imbalance makes Vzz more positive, but uneven p orbitals, which aren't counted, often outweigh it.", "The gradient at Au1 and Au2 is less sure than the known error says. Those of linear gold(I) were 11 to 38% too small, and those of square-planar gold(III) up to 1.9 mm/s off, most of all where the measured one is near zero.", "Where the asymmetry is near 1, Vzz's sign and axis say little.", "The remaining notes are on the crystal's structure and ground state.", "The ground state's band edges weren't searched for again with spin–orbit coupling, so its gap with that may be too wide.", "In r²SCAN+rVV10, a gap as narrow as this crystal's is often half the real one, or less."]}, "run_times": {"this_property": ["r²SCAN+rVV10 single point with electric field gradients (24 atoms, 50 k-points): 2.4 min on 4 vCPUs (Intel Xeon).", "r²SCAN+rVV10 single point (24 atoms, 50 k-points): 46 s on 16 vCPUs (AMD EPYC).", "Together these used 22 vCPU-minutes."]}}